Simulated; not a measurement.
{"formula": "C16H16N2OS", "space_group": "P-1", "property": "orbital make-up of the electronic states", "method": {"name": "r²SCAN+rVV10, with Löwdin's projections of the states", "program": "our DFT code", "known_error": "In our tests on 61 crystals, our DFT code and VASP agreed within 0.05 eV on a centre and 1 point on a share nine times in ten, but another choice of orbitals often changes a share by 10 to 60% of itself, and typically moves a centre by 0.1 eV, or by 0.3 for an early metal's d and 0.7 for a metal's p."}, "notes": ["Our DFT code projects the states on free atoms' orbitals, made orthogonal by Löwdin's method, and our own script averages over energy, so counts and shares are approximate.", "A shell's centre is the mean energy of the middle 80% of its filled states, over all its element's atoms, and its marks are the means around their 10% and 90% points. Its count includes its share of the bonds, so a formally empty shell has one too.", "Energies are from the valence-band top, and states are counted down to −12 eV. A shell may have gaps between its marks, so its centre is a mean and needn't be a level. Weight in a distant band can pull a mark far out, and the centre too.", "The shares of the highest filled and the lowest empty state are means over any states that are degenerate with them. Those within 0.3 eV can differ, since a flatter band nearby can outweigh that state.", "The rest of the states lies in shells that aren't named, such as most elements' outer s, or in no orbital, as between the atoms.", "The remaining notes are on the crystal's structure and ground state.", "In a crystal of molecules, the gap in r²SCAN+rVV10 was typically 35 to 45% narrower than by G₀W₀ in our tests."], "caution": "Some of these results are doubtful; see the notes after them.", "values": {"filled_shells": {"C 2p": {"electrons_per_atom": 2.8, "centre_eV": -4.76, "lower_mark_eV": -9.2, "upper_mark_eV": -1.1}, "H 1s": {"electrons_per_atom": 0.6, "centre_eV": -5.52, "lower_mark_eV": -9.6, "upper_mark_eV": -3.1}, "O 2p": {"electrons_per_atom": 4.6, "centre_eV": -3.75, "lower_mark_eV": -7.3, "upper_mark_eV": -1.3}, "N 2p": {"electrons_per_atom": 3.7, "centre_eV": -6.18, "lower_mark_eV": -10.6, "upper_mark_eV": -1.3}, "S 3p": {"electrons_per_atom": 4.4, "centre_eV": -1.23, "lower_mark_eV": -4.7, "upper_mark_eV": 0.0}}, "shares_within_0.3_eV_of_the_valence_band_top_percent": {"S 3p": 81, "C 2p": 11, "N 2p": 4, "O 2p": 1, "H 1s": 1, "the rest": 2}, "shares_within_0.3_eV_of_the_conduction_band_bottom_percent": {"C 2p": 67, "O 2p": 14, "N 2p": 7, "S 3p": 7, "H 1s": 1, "the rest": 4}, "shares_of_the_highest_filled_state_percent": {"S 3p": 85, "C 2p": 9, "N 2p": 3, "H 1s": 1, "O 2p": 1, "the rest": 2}, "shares_of_the_lowest_empty_state_percent": {"C 2p": 66, "O 2p": 15, "N 2p": 7, "S 3p": 6, "H 1s": 1, "the rest": 5}}, "structure": {"cell": {"a": 7.838, "b": 9.011, "c": 10.621, "alpha": 86, "beta": 71.1, "gamma": 79.41}, "sites": [["C", "2i", 0.0091, 0.1853, 0.2787], ["C", "2i", 0.1166, 0.8955, 0.6164], ["C", "2i", 0.1218, 0.0479, 0.6272], ["C", "2i", 0.1895, 0.1743, 0.0385], ["C", "2i", 0.2166, 0.5013, 0.8483], ["C", "2i", 0.2272, 0.8172, 0.5013], ["C", "2i", 0.2394, 0.1231, 0.5271], ["C", "2i", 0.2435, 0.2864, 0.542], ["C", "2i", 0.2453, 0.6869, 0.1331], ["C", "2i", 0.2661, 0.5849, 0.2336], ["C", "2i", 0.3438, 0.8914, 0.4001], ["C", "2i", 0.3506, 0.0425, 0.4136], ["C", "2i", 0.399, 0.7301, 0.04], ["C", "2i", 0.403, 0.4333, 0.8538], ["C", "2i", 0.4277, 0.3289, 0.9528], ["C", "2i", 0.4404, 0.5257, 0.2391], ["H", "2i", -0.0072, 0.0507, 0.1329], ["H", "2i", 0.0298, 0.1111, 0.713], ["H", "2i", 0.1106, 0.7333, 0.1262], ["H", "2i", 0.1687, 0.3571, 0.4824], ["H", "2i", 0.1316, 0.4152, 0.8578], ["H", "2i", 0.1472, 0.5503, 0.3069], ["H", "2i", 0.1459, 0.581, 0.9295], ["H", "2i", 0.1816, 0.3204, 0.6457], ["H", "2i", 0.2203, 0.6995, 0.4926], ["H", "2i", 0.2338, 0.3269, 0.1475], ["H", "2i", 0.2259, 0.5616, 0.7544], ["H", "2i", 0.3841, 0.3076, 0.5088], ["H", "2i", 0.3851, 0.8113, 0.9621], ["H", "2i", 0.4319, 0.8318, 0.3108], ["H", "2i", 0.445, 0.0983, 0.3345], ["H", "2i", 0.4567, 0.4452, 0.3169], ["O", "2i", 0.0633, 0.2965, 0.3027], ["N", "2i", 0.0605, 0.1294, 0.151], ["N", "2i", 0.2743, 0.2841, 0.0535], ["S", "2i", 0.2316, 0.0909, 0.8924]], "relaxed_in": "r²SCAN+rVV10", "starting_structure": "a measured one from the Crystallography Open Database"}, "ground_state": {"method": "r²SCAN+rVV10", "program": "our DFT code", "energy_above_hull_meV_per_atom": 155, "magnetic_order": "none"}, "notes_on_the_results": {"notes": ["What a shell has below the lowest energy that is counted, as in the 2s bands of N, O and F, is left out, so its count can be short. That limit may run through a band here, so the marks and centres of N 2p may depend on it."]}, "run_times": {"this_property": ["Our DFT code, r²SCAN+rVV10 single point with density of states (72 atoms, 36 k-points, 336-point k-mesh for the density of states): 4.8 min on 16 vCPUs (Intel Xeon)."]}}